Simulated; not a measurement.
{"formula": "La2Rh8As", "space_group": "Amm2", "property": "plasma frequency and Fermi velocity", "method": {"name": "r²SCAN", "program": "The DFT code and BoltzTraP2 26.3.1", "known_error": "In our tests on 28 metals, its plasma frequencies missed the measured ones by 13% in the median and were mostly too high, most of all in the magnets Fe and FeSn, at 1.7 and 2.6 times the measured."}, "notes": ["BoltzTraP2 interpolated the bands from 3344 irreducible k-points. The sums over the Fermi surface are at 300 K, without spin–orbit coupling. The plasma frequency is Drude's, unscreened. All electrons are taken to have one mean free path λ, which isn't calculated. Correlations that make electrons heavier are left out."], "values": {"plasma_frequency_eV": 3.11, "rms_fermi_velocity_1e5_m_per_s": 2.58, "resistivity_times_mean_free_path_1e-16_ohm_m2": 14.4, "lowest_plasma_frequency_eV": 2.86, "highest_plasma_frequency_eV": 3.42, "resistivity_times_mean_free_path_along_best_axis_1e-16_ohm_m2": 12.8, "resistivity_times_mean_free_path_along_worst_axis_1e-16_ohm_m2": 15.4}, "structure": {"cell": {"a": 4.227, "b": 17.446, "c": 5.299}, "sites": [["La", "4d", 0, 0.1205, 0], ["Rh", "2a", 0, 0, 0.4923], ["Rh", "2b", 0.5, 0, 0.1701], ["Rh", "4d", 0, 0.2051, 0.4969], ["Rh", "4e", 0.5, 0.1172, 0.4888], ["Rh", "4e", 0.5, 0.2469, 0.75], ["As", "2b", 0.5, 0, 0.7294]], "relaxed_in": "r²SCAN", "starting_structure": "a calculated one, made by putting other elements into a structure from the Materials Project or the Crystallography Open Database and relaxing it with the learned potential PET-OMat"}, "ground_state": {"method": "r²SCAN", "program": "dft", "energy_above_hull_meV_per_atom": 31, "magnetic_order": "none"}, "notes_on_the_results": {"notes": ["The plasma frequency is 3.42 eV along c, 3.02 along b and 2.86 along a, with a root mean square of 3.11. On their own k-mesh, these sums have 0.98 states per eV and atom at the Fermi level.", "The resistivity times λ is 12.8 × 10⁻¹⁶ Ω m² along c, 15.4 along b and 15.4 along a, with a harmonic mean of 14.4."]}, "run_times": {"this_property": ["r²SCAN single point with band energies, 13 runs (11 atoms, 240 k-points): from 14 s (bands at 79 k-points) to 55 s (bands at 836 k-points) on 16 vCPUs (AMD EPYC), summing to 8.1 min.", "BoltzTraP2, band interpolation and Boltzmann transport, 4 runs (11 atoms): from 4 s (7 bands, 79 irreducible k-points) to 11 s (8 bands, 1,260 irreducible k-points) on 4 vCPUs (AMD EPYC), summing to 24 s.", "BoltzTraP2, band interpolation and Boltzmann transport (11 atoms, 8 bands, 3,344 irreducible k-points): 65 s on 32 vCPUs (AMD EPYC).", "Together these used 2.8 vCPU-hours."]}}